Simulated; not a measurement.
{"formula": "Nb5GaSn2", "space_group": "I4/mcm", "property": "orbital make-up of the electronic states", "method": {"name": "r²SCAN, with Löwdin's projections of the states", "program": "our DFT code", "known_error": "In our tests on 61 crystals, our DFT code and VASP agreed within 0.05 eV on a centre and 1 point on a share nine times in ten, but another choice of orbitals often changes a share by 10 to 60% of itself, and typically moves a centre by 0.1 eV, or by 0.3 for an early metal's d and 0.7 for a metal's p."}, "notes": ["Our DFT code projects the states on free atoms' orbitals, made orthogonal by Löwdin's method, and our own script averages over energy, so counts and shares are approximate.", "A shell's centre is the mean energy of the middle 80% of its filled states, over all its element's atoms, and its marks are the means around their 10% and 90% points. Its count includes its share of the bonds, so a formally empty shell has one too.", "Energies are from the Fermi level, and states are counted down to −17 eV. A shell may have gaps between its marks, so its centre is a mean and needn't be a level. Weight in a distant band can pull a mark far out, and the centre too.", "Densities of states are of both spins, and are converged to about 5%, except beside narrow peaks and in dips. Those at the Fermi level are averaged over about 0.1 eV, so beside a steep edge they take in its tail.", "The rest of the states lies in shells that aren't named, such as most elements' outer s, or in no orbital, as between the atoms. Most metals' empty p shells aren't projected on, so their neighbours' counts and shares take in part of that weight.", "These states are calculated without spin–orbit coupling, which would split Sn 5p."], "values": {"filled_shells": {"Nb 4d": {"electrons_per_atom": 4.3, "centre_eV": -2.04, "lower_mark_eV": -5.0, "upper_mark_eV": -0.5}, "Ga 4s": {"electrons_per_atom": 1.0, "centre_eV": -7.24, "lower_mark_eV": -9.1, "upper_mark_eV": -3.4}, "Ga 4p": {"electrons_per_atom": 2.3, "centre_eV": -3.14, "lower_mark_eV": -7.0, "upper_mark_eV": -1.3}, "Sn 5s": {"electrons_per_atom": 1.2, "centre_eV": -8.37, "lower_mark_eV": -9.4, "upper_mark_eV": -5.4}, "Sn 5p": {"electrons_per_atom": 2.8, "centre_eV": -3.27, "lower_mark_eV": -5.1, "upper_mark_eV": -1.4}}, "states_at_the_fermi_level_per_eV_per_atom": 0.55, "mean_states_per_eV_per_atom_in_ranges_from_the_fermi_level": {"−1.5 to 0 eV": 0.8, "−0.3 to 0 eV": 0.62, "0 to 0.3 eV": 0.53, "0 to 1.5 eV": 0.66}, "shares_at_the_fermi_level_percent": {"Nb 4d": 85, "Sn 5p": 6, "Ga 4p": 3, "Sn 5s": 1, "the rest": 6}, "states_at_the_fermi_level_per_eV_per_atom_of_its_element": {"Nb 4d": 0.75, "Ga 4s": 0.013, "Ga 4p": 0.14, "Sn 5s": 0.016, "Sn 5p": 0.12}}, "structure": {"cell": {"a": 10.675, "c": 5.154}, "sites": [["Nb", "4b", 0, 0.5, 0.25], ["Nb", "16k", 0.0711, 0.217, 0], ["Ga", "4a", 0, 0, 0.25], ["Sn", "8h", 0.1685, 0.6685, 0]], "relaxed_in": "r²SCAN", "starting_structure": "a measured one from the Crystallography Open Database"}, "ground_state": {"method": "r²SCAN", "program": "our DFT code", "energy_above_hull_meV_per_atom": 0, "magnetic_order": "none"}, "notes_on_the_results": {"notes": ["Within 1.5 eV of the Fermi level the density of states, per eV and atom and averaged over about 0.1 eV, is highest (1.38) at −1.20 eV. Within 1.5 eV of the Fermi level it is lowest (0.49) at +0.40 eV."]}, "run_times": {"this_property": ["Our DFT code, r²SCAN single point with density of states (16 atoms, 8×8×8 k-mesh, 14×14×14 k-mesh for the density of states): 53 s on 16 vCPUs (AMD EPYC)."]}}